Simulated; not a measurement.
{"material": "amorphous Hf₇₉Al₂₁ oxide", "family": "amorphous high-κ oxides", "design": {"base": "Hf", "second": "Al", "second_percent": 21, "third": null, "third_percent": 0, "fourth": null, "fourth_percent": 0, "nitrogen": 0}, "nominal_atomic_percent": {"Al": 7.25, "Hf": 27.29, "O": 65.46}, "method": "One cell of this glass, which learned potentials quenched from the melt and DFT then relaxed. One cell's values scatter about the glass's. Springs kept the hot anions from pairing. So fast a quench leaves more disorder than a real glass has, and the composition may really crystallise or unmix. VASP then calculated the cells in r²SCAN+rVV10 at one k-point, without spin. A cell counts as relaxed if no force is over 0.15 eV/Å. A learned potential proposes how the ions follow a strain or a field, and directions in which it slides are pinned. That can leave one cell's modulus a fifth too high. The moduli are Voigt's averages, an upper bound. Neighbours are counted within 1.32 times the cation's usual distance to its three nearest anions, and their means are over the cations. The mean bond length averages each kind of bond's median. The formation energy is from the elements' crystals and molecules, whose runs had their own cutoff and k-meshes, with no correction. The electrons' responses are plain r²SCAN's. The spectrum is of independent electrons on a finer mesh, with the empty bands raised by HSE06's shift. Tauc's line is fitted where α is 30,000 to 200,000 per cm, and no gap is given where it ends well below the cells' lowest transitions. The index is at 633 nm, from ε∞ in a finite field, with that spectrum's dispersion.", "check_against_measurements": {"summary": "Against measurements on dense films and bulk glasses of oxides and oxynitrides, this method's mean error, and its root-mean-square error in a change, were: density 1% low and 5% (45 cases); Young's modulus 18% low and 21% (29 cases); index 1% high and 3% (34 cases); dielectric constant κ 3% low and 37% (76 cases); Tauc gap 13% low and 23% (31 cases, and 1 with no value). Over amorphous materials of all sorts, they were 1% high and 2% for 50 bond lengths, and 1% high and 13% for 53 coordination numbers. No formation energy or thermal conductivity was compared.", "properties": {"density": {"bar": "met", "least_change_taken_as_resolved": "12%"}, "Young's modulus": {"bar": "missed, with an error in a change of 21% (23% among films), against a bar of 11% and 64% for predicting no change", "least_change_taken_as_resolved": "26%"}, "refractive index": {"bar": "missed, with an error in a change of 4.1% among films, against a bar of 3.5% and 19% for predicting no change", "least_change_taken_as_resolved": "7%"}, "dielectric constant κ": {"bar": "missed, with an error in a change of 37% (45% among films), against a bar of 15% and 90% for predicting no change", "least_change_taken_as_resolved": "57%"}, "Tauc gap": {"bar": "missed, with an error in a change of 23%, against a bar of 9% and 39% for predicting no change", "least_change_taken_as_resolved": "26%"}, "mean bond length": {"bar": "missed, with an error in a change of 2.7% among films, against a bar of 2% and 22% for predicting no change", "least_change_taken_as_resolved": "4%"}, "mean coordination number": {"bar": "missed, with an error in a change of 13% (15% among films), against a bar of 10% and 69% for predicting no change", "least_change_taken_as_resolved": "17%"}}}, "atoms_in_the_cell": {"Al": 6, "Hf": 27, "O": 63}, "density_g_per_cm3": 8.713, "mean_coordination": 6.121, "mean_bond_length_angstrom": 2.069, "formation_energy_ev_per_atom": -3.642, "static_dielectric_constant": 17.603, "refractive_index": 2.046, "tauc_gap_ev": 5.603, "electronic_dielectric_constant": 4.074, "hse06_gap_between_levels_at_gamma_ev": 5.346, "failures": ["It gave no elastic constants. They came out unstable, which this method's noise can cause."], "structure_from_the_learned_potential": {"cubic_cell_side_angstrom": 10.491, "positions_angstrom": {"Al": [[7.452, 4.445, 1.787], [8.497, 8.699, 8.098], [0.25, 0.48, 7.248], [10.184, 2.614, 1.922], [7.299, 10.036, 3.16], [8.982, 1.249, 4.434]], "Hf": [[5.993, 9.456, 6.26], [6.828, 7.047, 3.079], [1.204, 10.209, 2.49], [5.493, 1.891, 3.191], [1.407, 5.485, 0.462], [6.544, 9.025, 0.081], [2.685, 3.71, 2.853], [10.01, 5.436, 3.556], [5.87, 2.909, 6.832], [3.143, 4.266, 8.22], [8.02, 5.79, 6.15], [9.656, 8.53, 5.184], [0.941, 2.852, 5.396], [3.604, 1.154, 5.934], [5.382, 6.973, 8.408], [0.717, 6.043, 7.129], [3.273, 1.406, 0.13], [4.21, 9.314, 3.135], [4.39, 5.973, 5.354], [9.698, 7.818, 1.327], [9.021, 3.096, 7.648], [2.325, 8.423, 5.852], [2.375, 8.723, 9.671], [10.005, 0.533, 10.151], [7.016, 2.041, 10.461], [8.284, 5.945, 9.696], [4.501, 6.374, 0.813]], "O": [[4.43, 8.408, 9.702], [5.959, 5.484, 2.116], [3.716, 9.733, 6.589], [3.738, 7.716, 4.376], [8.357, 6.179, 1.923], [8.005, 9.155, 6.378], [2.343, 9.803, 4.099], [1.686, 8.038, 7.949], [2.76, 6.319, 6.533], [3.239, 4.945, 1.366], [7.651, 4.262, 0.02], [3.738, 2.135, 2.054], [8.825, 10.042, 4.135], [9.613, 1.759, 6.051], [9.823, 4.868, 5.693], [6.384, 6.884, 10.316], [5.891, 0.007, 2.081], [10.482, 8.74, 3.011], [6.34, 8.854, 4.201], [7.822, 8.724, 1.939], [8.96, 3.874, 2.753], [8.661, 6.864, 4.371], [0.937, 3.805, 1.524], [7.832, 0.14, 10.3], [9.427, 4.9, 8.259], [3.928, 2.529, 7.399], [7.309, 2.532, 8.476], [9.76, 9.936, 8.365], [10.3, 1.815, 8.573], [2.174, 0.188, 9.43], [5.227, 7.601, 6.552], [5.196, 1.224, 10.159], [0.416, 9.268, 0.487], [4.941, 4.847, 7.07], [6.498, 2.902, 1.752], [10.131, 6.367, 10.372], [0.739, 7.149, 5.245], [7.618, 3.805, 6.268], [6.615, 8.888, 8.416], [3.827, 4.818, 3.938], [5.249, 7.969, 1.905], [5.812, 0.884, 6.714], [1.111, 4.326, 4.016], [2.844, 3.113, 9.797], [0.53, 6.411, 2.181], [0.542, 9.635, 6.068], [0.868, 1.254, 1.151], [10.439, 1.699, 3.519], [1.477, 4.045, 6.895], [9.393, 7.279, 7.117], [9.034, 2.039, 0.699], [1.591, 5.451, 8.94], [7.387, 1.357, 3.753], [7.181, 6.158, 7.97], [4.73, 0.329, 4.356], [2.604, 2.291, 4.468], [2.991, 9.911, 1.539], [5.252, 2.775, 4.962], [8.463, 8.12, 9.923], [6.431, 5.979, 4.821], [4.276, 5.604, 9.415], [2.537, 7.21, 0.556], [1.665, 1.327, 6.594]]}}, "structure_relaxed_by_dft": {"cubic_cell_side_angstrom": 10.451, "positions_angstrom": {"Al": [[7.378, 4.52, 1.743], [8.494, 8.685, 8.009], [0.252, 0.47, 7.209], [10.024, 2.727, 2.036], [7.303, 10.093, 3.167], [8.865, 1.359, 4.579]], "Hf": [[5.969, 9.387, 6.272], [6.799, 7.085, 3.014], [1.267, 9.93, 2.322], [5.426, 1.982, 3.291], [1.355, 5.476, 0.493], [6.479, 9.088, 10.44], [2.688, 3.625, 2.783], [10.185, 5.507, 3.692], [5.862, 2.848, 6.963], [3.118, 4.152, 8.279], [7.985, 5.73, 6.089], [9.61, 8.543, 5.065], [0.946, 2.85, 5.379], [3.608, 1.161, 5.955], [5.314, 6.859, 8.31], [0.712, 6.004, 7.158], [3.462, 1.249, 0.109], [4.272, 9.292, 3.1], [4.389, 5.832, 5.235], [9.563, 7.802, 1.259], [9.016, 3.09, 7.708], [2.336, 8.3, 5.729], [2.299, 8.656, 9.557], [10.0, 0.575, 10.156], [7.044, 2.032, 0.066], [8.196, 5.961, 9.677], [4.451, 6.411, 0.779]], "O": [[4.321, 8.351, 9.508], [5.87, 5.538, 2.088], [3.675, 9.638, 6.482], [3.835, 7.556, 4.205], [8.146, 6.294, 1.597], [8.02, 9.205, 6.287], [2.35, 9.568, 3.965], [1.619, 7.924, 7.842], [2.726, 6.278, 6.359], [3.175, 5.012, 1.42], [7.505, 4.246, 10.425], [3.762, 2.066, 1.993], [8.892, 10.158, 4.038], [9.577, 1.685, 6.195], [9.809, 4.789, 5.704], [6.29, 6.924, 10.176], [5.899, 0.146, 2.148], [10.366, 8.638, 2.97], [6.335, 8.865, 4.162], [7.779, 8.785, 1.929], [8.907, 4.144, 2.7], [8.618, 6.837, 4.269], [0.919, 3.768, 1.553], [7.922, 0.153, 10.324], [9.412, 4.914, 8.253], [3.938, 2.417, 7.55], [7.309, 2.463, 8.522], [9.764, 9.905, 8.353], [10.32, 1.845, 8.634], [2.108, 0.199, 9.457], [5.192, 7.512, 6.453], [5.359, 0.852, 10.095], [0.463, 9.183, 0.44], [4.864, 4.793, 7.059], [6.489, 2.928, 1.818], [10.089, 6.394, 10.253], [0.677, 7.066, 5.111], [7.59, 3.744, 6.301], [6.594, 8.86, 8.298], [4.071, 4.503, 3.839], [5.279, 8.054, 1.762], [5.776, 0.826, 6.772], [1.334, 4.425, 4.106], [2.945, 3.023, 9.896], [0.453, 6.403, 2.111], [0.573, 9.567, 6.002], [0.619, 1.155, 1.494], [10.172, 2.174, 3.759], [1.492, 4.019, 6.932], [9.324, 7.25, 7.018], [9.004, 2.161, 0.692], [1.61, 5.407, 8.944], [7.265, 1.409, 3.934], [7.14, 6.089, 7.901], [4.655, 0.352, 4.342], [2.57, 2.199, 4.415], [3.102, 9.881, 1.423], [5.144, 2.672, 5.156], [8.394, 8.131, 9.828], [6.421, 5.93, 4.761], [4.247, 5.521, 9.406], [2.49, 7.223, 0.538], [1.668, 1.332, 6.597]]}}, "run_times": ["melt and quench on the learned potential PET-MAD-S 1.6 (with VASP's single points, to correct its pressure), 5 runs (96 to 104 atoms): 5,261 to 7,841 s each on 4 vCPUs (AMD EPYC).", "r²SCAN+rVV10 relaxation in VASP, 6 runs (96 to 104 atoms): 256 to 1,187 s each on 16 vCPUs (AMD EPYC, Intel Xeon).", "r²SCAN response to a field in VASP, 4 runs (96 to 101 atoms): 725 to 1,864 s each on 16 vCPUs (AMD EPYC, Intel Xeon).", "r²SCAN+rVV10 force constants in VASP, 4 runs (96 to 101 atoms): 453 to 807 s each on 16 vCPUs (AMD EPYC, Intel Xeon).", "r²SCAN+rVV10 elastic constants in VASP, 5 runs (96 to 104 atoms): 769 to 1,351 s each on 16 vCPUs (AMD EPYC, Intel Xeon).", "HSE06 levels in VASP, 4 runs (96 to 101 atoms): 159 to 377 s each on 16 vCPUs (AMD EPYC, Intel Xeon).", "r²SCAN optical spectrum in VASP, 4 runs (96 to 101 atoms): 460 to 666 s each on 16 vCPUs (Intel Xeon).", "melt and quench on the learned potential PET-MAD-S 1.6 (96 atoms): 6,806 s on 4 vCPUs (AMD EPYC).", "r²SCAN+rVV10 elastic constants in VASP, with no result: 979 s on 16 vCPUs (AMD EPYC)."]}